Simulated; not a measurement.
{"formula": "AgGaTeSe", "space_group": "Cc", "property": "surface energy and band edges", "of": {"face": "(0 1 0)", "termination": "GaSe, with AgTe at 0.19 Å beneath it as cut"}, "method": {"name": "r²SCAN+rVV10 on a slab, with HSE06 for the band edges that are marked so", "program": "dft", "known_error": "In our tests on ten faces, ionisation energies were on average 0.4 eV off in HSE06 and 0.8 in r²SCAN, and up to 1.1 and 1.7 too low (MgO), and seven faces' affinities 0.3 and 0.4 eV off on average, and up to 0.9 and 1.2; the surface energy is untested."}, "notes": ["The cut breaks 4.0 Ag–Te (2.77 Å) and 4.0 Ga–Se (2.43 Å) bonds per nm², for the two new faces together.", "The slab is bare and stoichiometric. A learned potential (PET-OMat) chose its cut and starting positions, from which r²SCAN+rVV10 relaxed it, with its middle held. A reconstruction may have been missed.", "The values leave out spin–orbit coupling.", "The remaining notes are on the crystal's structure and ground state.", "r²SCAN+rVV10 puts Cu's and Ag's filled d levels too high, so such a compound's gap is typically 0.6 to 1.1 eV too narrow, and can close."], "structure": {"cell": {"a": 8.706, "b": 8.704, "c": 7.113, "beta": 126.12}, "sites": [["Ag", "4a", 0, 0.135, 0], ["Ga", "4a", 0.0229, 0.3848, 0.4991], ["Te", "4a", 0.152, 0.1351, 0.7505], ["Se", "4a", 0.1268, 0.3899, 0.2485]], "relaxed_in": "r²SCAN+rVV10", "starting_structure": "a calculated one from the Open Quantum Materials Database", "slab": {"atoms": 40, "thickness_A": 21.8, "surface_cell": {"a": 7.11, "b": 7.31, "gamma": 105.7}}}, "values": {"surface_energy_J_per_m2": 0.43, "ionisation_energy_eV": 5.38, "electron_affinity_eV": 4.6, "ionisation_energy_hse06_eV": 5.67, "electron_affinity_hse06_eV": 4.38, "gap_at_face_eV": 0.78, "tensile_surface_stress_averaged_over_directions_N_per_m": 0.7, "outer_atoms_move_out_from_slab_middle_A": {"Ga": -0.63, "Se": 0.39}}, "ground_state": {"method": "r²SCAN+rVV10", "program": "dft", "energy_above_hull_meV_per_atom": 12, "magnetic_order": "none"}, "notes_on_the_results": {"notes": ["Another cut of this face gives 0.42 J/m²."]}, "run_times": {"this_property": ["The learned potential PET-OMat, first guess at the structure, which DFT may not use (8 atoms): 9 s on 4 vCPUs (AMD EPYC).", "The learned potential PET-OMat, screening and relaxations of candidate slabs, 3 runs (at most 128 atoms): from 56 s (1 face) to 3.8 min (14 faces) on 16 vCPUs (Intel Xeon), summing to 5.8 min.", "r²SCAN+rVV10 relaxation in a fixed cell, 12 runs (16 k-points, cell with vacuum): from 68 s to 2.1 min (both of those: 24 atoms, 6 steps) on 16 vCPUs (Intel Xeon), summing to 19 min.", "r²SCAN+rVV10 single point, 20 runs (cell with vacuum): from 19 s (24 atoms, 9 k-points) to 2.0 min (40 atoms, 16 k-points) on 16 vCPUs (Intel Xeon), summing to 16 min.", "r²SCAN+rVV10 single point, 5 runs: from 30 s (8 atoms, 128 k-points) to 67 s (24 atoms, 9 k-points, cell with vacuum) on 4 vCPUs (Intel Xeon), summing to 4.3 min.", "r²SCAN+rVV10 single point with band energies, 6 runs (bands at 20 k-points, cell with vacuum): from 70 s (32 atoms, 20 k-points) to 3.4 min (40 atoms, 16 k-points) on 16 vCPUs (Intel Xeon), summing to 13 min.", "r²SCAN+rVV10 single point with band energies, 2 runs (8 atoms, bands at 1 k-point): 16 s (80 k-points) and 24 s (75 k-points) on 4 vCPUs (Intel Xeon).", "HSE06 single point with band energies (8 atoms, 75 k-points, bands at 2 k-points): 35 s on 16 vCPUs (Intel Xeon).", "HSE06 single point, 6 runs (24 atoms, 9 k-points, cell with vacuum): 2.0 to 3.0 min each on 16 vCPUs (Intel Xeon), summing to 14 min.", "Together these used 18 vCPU-hours.", "These runs were for 6 cuts of its faces together."]}}